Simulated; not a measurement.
{"formula": "Y2Ni2Sn", "space_group": "Immm", "property": "orbital make-up of the electronic states", "method": {"name": "r²SCAN, with Löwdin's projections of the states", "program": "our DFT code", "known_error": "In our tests on 61 crystals, our DFT code and VASP agreed within 0.05 eV on a centre and 1 point on a share nine times in ten, but another choice of orbitals often changes a share by 10 to 60% of itself, and typically moves a centre by 0.1 eV, or by 0.3 for an early metal's d and 0.7 for a metal's p."}, "notes": ["Our DFT code projects the states on free atoms' orbitals, made orthogonal by Löwdin's method, and our own script averages over energy, so counts and shares are approximate.", "A shell's centre is the mean energy of the middle 80% of its filled states, over all its element's atoms, and its marks are the means around their 10% and 90% points. Its count includes its share of the bonds, so a formally empty shell has one too.", "Energies are from the Fermi level, and states are counted down to −12 eV, or −17 for Y 4d, Sn 5s and Sn 5p. A shell may have gaps between its marks, so its centre is a mean and needn't be a level. Weight in a distant band can pull a mark far out, and the centre too.", "Densities of states are of both spins, and are converged to about 5%, except beside narrow peaks and in dips. Those at the Fermi level are averaged over about 0.1 eV, so beside a steep edge they take in its tail.", "The rest of the states lies in shells that aren't named, such as most elements' outer s, or in no orbital, as between the atoms. Most metals' empty p shells aren't projected on, so their neighbours' counts and shares take in part of that weight.", "The d shell of Y is wide enough to take in part of the neighbours' states, so its weight in the filled states and at the Fermi level can be too high.", "These states are calculated without spin–orbit coupling, which would split Sn 5p."], "values": {"filled_shells": {"Y 4d": {"electrons_per_atom": 2.1, "centre_eV": -2.3, "lower_mark_eV": -5.4, "upper_mark_eV": -0.4}, "Ni 3d": {"electrons_per_atom": 8.9, "centre_eV": -1.88, "lower_mark_eV": -2.8, "upper_mark_eV": -0.9}, "Sn 5s": {"electrons_per_atom": 1.3, "centre_eV": -8.13, "lower_mark_eV": -8.9, "upper_mark_eV": -4.5}, "Sn 5p": {"electrons_per_atom": 3.2, "centre_eV": -2.91, "lower_mark_eV": -4.9, "upper_mark_eV": -0.6}}, "states_at_the_fermi_level_per_eV_per_atom": 0.67, "mean_states_per_eV_per_atom_in_ranges_from_the_fermi_level": {"−1.5 to 0 eV": 0.95, "−0.3 to 0 eV": 0.6, "0 to 0.3 eV": 0.74, "0 to 1.5 eV": 0.83}, "shares_at_the_fermi_level_percent": {"Y 4d": 43, "Ni 3d": 32, "Sn 5p": 12, "Sn 5s": 1, "the rest": 12}, "states_at_the_fermi_level_per_eV_per_atom_of_its_element": {"Y 4d": 0.72, "Ni 3d": 0.53, "Sn 5s": 0.028, "Sn 5p": 0.42}}, "structure": {"cell": {"a": 4.267, "b": 5.593, "c": 8.313}, "sites": [["Y", "4i", 0, 0, 0.2972], ["Ni", "4g", 0, 0.2881, 0], ["Sn", "2b", 0, 0.5, 0.5]], "relaxed_in": "r²SCAN", "starting_structure": "a calculated one from the Materials Project"}, "ground_state": {"method": "r²SCAN", "program": "our DFT code", "energy_above_hull_meV_per_atom": 19, "magnetic_order": "none"}, "notes_on_the_results": {"notes": ["Within 1.5 eV of the Fermi level the density of states, per eV and atom and averaged over about 0.1 eV, is highest (1.62) at −1.35 eV. It stays above half of that from −2.83 to −1.07 eV. Within 1.5 eV of the Fermi level it is lowest (0.57) at −0.25 eV."]}, "run_times": {"this_property": ["Our DFT code, r²SCAN single point with density of states (5 atoms, 11×11×11 k-mesh, 19×19×19 k-mesh for the density of states): 16 s on 16 vCPUs (AMD EPYC)."]}}